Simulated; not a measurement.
{"material": "AlN with Be on 25% of the cation sites and Sn on 25% of the cation sites, stress-free", "series": ["AlN with 12 Be on cation sites and 12 X on cation sites, in a cell of 48 formula units, stress-free: the element X changes", "AlN with n Be on cation sites and n Sn on cation sites, in a cell of 48 formula units, stress-free: the number n changes", "AlN with 12 X on cation sites and 12 Sn on cation sites, in a cell of 48 formula units, stress-free: the element X changes"], "method": "Plane-wave PAW DFT in our DFT code, with static nuclei, in a neutral periodic cell of 48 formula units, Al24Be12Sn12N48. Structures were searched with the learned potential PET-MAD, which also proposed the steps, and relaxed on r²SCAN+rVV10's forces at the k-point (¼, ¼, ¼). Values in r²SCAN, PBEsol and LDA are each relaxed again in that functional, on its own lattice, and HSE06's are single points on the r²SCAN+rVV10 structures. Energies, gaps and charges are taken on four k-points that include Γ, after a search for lower electronic states, which also tries spin in the main method, and in the others if the gap is narrow. A gap is between the last filled and the first empty level there, a defect's included. The smooth cutoff is centred at 570 eV, or 510 eV in HSE06. The cell's size and c/a are free, and it keeps its hexagonal shape. The cations are in one fixed quasi-random arrangement. Coordinations are Hoppe's effective ones, with their weighted bond lengths. The dopants' and vacancies' sites aren't searched again in the reversed state, so it can differ in energy. Uniform reversal is a climbing elastic band on which the columns of atoms along c are held in step. The atoms are otherwise free. A barrier is its top over the starting state. That top wasn't tested for a second unstable direction, so a lower way may lie beside it. The polarisation is half the charge that a reversal moves along c, by Berry phases. Those phases, and the images' and the reversed state's energies, are at (¼, ¼, ¼). The steepest slope is the field along c at which the band's own path would run downhill throughout. Nothing is relaxed in a field, so it only estimates the intrinsic coercive field. Real films switch by nuclei and moving walls, at lower fields. The free path holds no atoms, and its barrier depends on the cell's size. It was searched with PET-MAD, on which its way between the saddles rests. The other methods have only the saddle that is highest in the main one.", "known_errors": ["The checks against measurements give mean differences, for r²SCAN+rVV10 unless another method is named. Our marks were set beforehand. A value's is in brackets, and changes between compositions or stresses have to be within 50% of their size, with 80% going the right way.", "The polarisation, against the remanent one of AlScN, AlBN, AlYN, AlGdN, GaScN and ZnMgO films: 7% off on 15 values (mark 10%); the changes are 37% off; 6 of 6 go the right way. This met our marks.", "The steepest slope of a uniform reversal's energy against its polarisation, in stress-free cells, against alloy films' coercive fields: 4.0 times as large on 9 values (mark 50%). This missed our marks. In clamped AlScN it's 6 times. Films switch by nuclei and moving walls.", "That slope's relative changes, against those of coercive fields: the changes are 39% off; 12 of 14 go the right way. This met our marks.", "Barriers have no measured values. Other dopants weren't checked, nor the effects of vacancies.", "VASP's r²SCAN+rVV10 differs by 1% on 6 barriers (of 228 meV per formula unit on average).", "In undoped crystals, on 24 barriers (of 409 meV per formula unit on average), the differences from the RPA are 3% for r²SCAN+rVV10, 4% for r²SCAN, 8% for PBEsol, 4% for LDA and 2% for HSE06.", "The free path is searched twice, the second time harder, and the lower sound one is kept. ", "Our DFT code warns that the Berry phases' mesh is coarse, but 2×2×4 k-points changed 7 polarisations by 0.2% at most.", "Another quasi-random arrangement of the dopants changed 12 uniform barriers by 4% on average, and 19 meV per formula unit at most."], "starting_state": {"r²SCAN+rVV10": {"a_A": 3.144, "c_A": 5.029, "c_over_a": 1.6, "mean_u": 0.3807, "least_and_most_buckling_of_a_column_A": [0.42, 0.75], "volume_per_cation_site_A3": 21.52, "by_element": {"Al": {"coordination": 4.0, "bond_A": 1.893, "bader_charge_e": 2.49}, "Be": {"coordination": 3.7, "bond_A": 1.799, "bader_charge_e": 1.73}, "Sn": {"coordination": 4.0, "bond_A": 2.048, "bader_charge_e": 2.03}, "N": {"coordination": 3.8, "bond_A": 1.898, "bader_charge_e": -2.19}}}, "gap_eV": {"r²SCAN+rVV10": 2.06, "HSE06": 2.87}}, "uniform_reversal": {"by the layered hexagonal structure": {"motion": "Each buckled layer flattens, and buckles the other way.", "barrier_meV_per_formula_unit": {"r²SCAN+rVV10": 300.4, "r²SCAN": 303.5, "PBEsol": 280.1, "LDA": 287.1, "HSE06": 300.7}, "polarisation_uC_per_cm2": {"r²SCAN+rVV10": 131.9, "r²SCAN": 131.5, "PBEsol": 131.9, "LDA": 134.0}, "steepest_slope_as_a_field_there_and_back_MV_per_cm": {"r²SCAN+rVV10": [26.7, 26.0], "r²SCAN": [26.9, 26.4], "PBEsol": [25.0, 24.2], "LDA": [25.9, 25.0]}, "reversed_state's_energy_meV_per_formula_unit": {"r²SCAN+rVV10": 8.1, "r²SCAN": 8.1, "PBEsol": 8.3, "LDA": 8.5}, "r²SCAN+rVV10": {"anions'_mean_travel_against_the_cations_A": 1.203, "effective_charge_of_an_anion_over_that_travel_e": -2.95, "images": {"charge_switched_uC_per_cm2": [0.0, 7.2, 20.3, 40.9, 68.2, 99.3, 132.1, 165.5, 197.1, 223.9, 243.5, 256.3, 263.8], "energy_meV_per_formula_unit": [0.0, 11.6, 53.8, 127.5, 213.4, 277.9, 300.7, 277.3, 212.1, 130.6, 62.9, 20.9, 8.1], "largest_force_left_eV_per_A": 0.07}}, "top": {"r²SCAN+rVV10": {"a_A": 3.262, "c_A": 4.593, "c_over_a": 1.408, "mean_u": 0.5004, "least_and_most_buckling_of_a_column_A": [-0.01, 0.01], "volume_per_cation_site_A3": 21.16, "by_element": {"Al": {"coordination": 3.8, "bond_A": 1.91, "bader_charge_e": 2.51}, "Be": {"coordination": 2.9, "bond_A": 1.726, "bader_charge_e": 1.74}, "Sn": {"coordination": 4.3, "bond_A": 2.07, "bader_charge_e": 2.11}, "N": {"coordination": 3.4, "bond_A": 1.887, "bader_charge_e": -2.22}}}, "gap_eV": {"r²SCAN+rVV10": 0.81, "HSE06": 1.6}}}}, "lowest_free_path_found": {"search": "PET-MAD relaxed 10 paths, towards 1 reversed state. The one that was kept, by its r²SCAN+rVV10 top, began as the route by the layered hexagonal structure, taken by single columns. It has 18 high summits in PET-MAD, of which r²SCAN+rVV10 refined 1.", "barrier_meV_per_formula_unit": {"r²SCAN+rVV10": 73.5, "r²SCAN": 70.2, "PBEsol": 72.2, "LDA": 75.5, "HSE06": 71.1}, "r²SCAN+rVV10": {"barrier_eV_per_cell": 3.53, "barrier_over_the_lowest_uniform_one": 0.24, "columns_at_the_top": {"under a fifth of the way": 10, "on their way": 2, "over four fifths of the way": 12}}, "top": {"r²SCAN+rVV10": {"a_A": 3.157, "c_A": 5.064, "c_over_a": 1.604, "mean_u": 0.5104, "least_and_most_buckling_of_a_column_A": [-0.71, 0.79], "volume_per_cation_site_A3": 21.85, "by_element": {"Al": {"coordination": 3.9, "bond_A": 1.886, "bader_charge_e": 2.49}, "Be": {"coordination": 3.6, "bond_A": 1.784, "bader_charge_e": 1.73}, "Sn": {"coordination": 4.0, "bond_A": 2.053, "bader_charge_e": 2.04}, "N": {"coordination": 3.7, "bond_A": 1.892, "bader_charge_e": -2.19}}}, "gap_eV": {"r²SCAN+rVV10": 1.92, "HSE06": 2.73}}}, "changes": {"from": "AlN, stress-free", "the barrier to uniform reversal by the layered hexagonal structure, in meV per formula unit": {"r²SCAN+rVV10": 74.2, "r²SCAN": 68.7, "PBEsol": 85.6, "LDA": 93.0, "HSE06": 77.1, "methods_agree_on_the_sign": "yes"}, "the barrier on the lowest free path found, in meV per formula unit": {"r²SCAN+rVV10": -21.5, "r²SCAN": -21.2, "PBEsol": -20.3, "LDA": -20.5, "HSE06": -20.9, "methods_agree_on_the_sign": "yes"}, "the polarisation that reverses by the layered hexagonal structure, in μC/cm²": {"r²SCAN+rVV10": -3.1, "r²SCAN": -3.2, "PBEsol": -1.9, "LDA": -2.0, "methods_agree_on_the_sign": "yes"}}, "r²SCAN+rVV10_structure_at_the_top_by_the_layered_hexagonal_structure": {"cell_A": [[9.787, 0.0, 0.0], [0.0, 11.301, 0.0], [0.0, 0.0, 9.185]], "fractional_positions": {"Al": "0.0004 0.0101 0.9922; 0.1654 0.2477 0.9716; 0.0087 0.0076 0.4523; 0.1658 0.2396 0.4724; 0.0145 0.1635 0.7226; 0.1808 0.4053 0.7234; 0.0054 0.6707 0.2368; 0.0030 0.4926 0.4822; 0.9968 0.6556 0.7048; 0.3172 0.1657 0.2242; 0.4932 0.4097 0.2104; 0.4929 0.2410 0.4756; 0.4922 0.9272 0.2171; 0.4831 0.9400 0.7248; 0.8341 0.2394 0.9418; 0.6684 0.9986 0.4728; 0.8370 0.2425 0.4969; 0.6584 0.1655 0.7126; 0.8283 0.4109 0.7176; 0.6582 0.4953 0.9436; 0.8440 0.9200 0.2164; 0.6639 0.4906 0.4929; 0.8373 0.7526 0.4745; 0.6688 0.6620 0.7209", "Be": "0.0116 0.1676 0.2185; 0.1667 0.4015 0.2215; 0.1718 0.9302 0.1801; 0.1843 0.9786 0.7745; 0.3331 0.0103 0.0135; 0.3247 0.0105 0.4324; 0.3231 0.1613 0.7158; 0.4942 0.4132 0.7212; 0.3365 0.4916 0.9604; 0.3293 0.6421 0.7200; 0.6667 0.9941 0.9691; 0.8320 0.7565 0.9678", "Sn": "0.0077 0.4994 0.9632; 0.1614 0.7625 0.9416; 0.1670 0.7764 0.4955; 0.4867 0.2440 0.9514; 0.4993 0.7597 0.9539; 0.3174 0.6576 0.2117; 0.3343 0.4844 0.4772; 0.5002 0.7619 0.4838; 0.6712 0.1587 0.2189; 0.8431 0.4068 0.2257; 0.6762 0.6662 0.2117; 0.8419 0.9192 0.7331", "N": "0.0051 0.0110 0.2074; 0.1490 0.2564 0.2206; 0.9992 0.1652 0.4969; 0.1537 0.4033 0.5017; 0.0210 0.9993 0.7370; 0.1819 0.2421 0.7232; 0.9998 0.1716 0.9448; 0.1882 0.4151 0.9436; 0.0202 0.5029 0.2223; 0.1539 0.7674 0.2169; 0.0004 0.6586 0.4741; 0.1768 0.9460 0.4776; 0.9941 0.4920 0.7235; 0.1756 0.7146 0.7205; 0.9772 0.6781 0.9673; 0.1760 0.9365 0.9773; 0.3254 0.9965 0.2145; 0.4954 0.2470 0.2110; 0.3311 0.1654 0.4378; 0.5152 0.4028 0.4467; 0.3309 0.0213 0.7314; 0.4952 0.2565 0.7173; 0.3169 0.1585 0.0028; 0.4906 0.4277 0.9854; 0.3183 0.4777 0.2359; 0.4986 0.7576 0.2171; 0.3294 0.6668 0.4529; 0.4882 0.9359 0.4662; 0.3505 0.4967 0.7046; 0.4964 0.7495 0.7208; 0.3308 0.6493 0.9807; 0.5053 0.9369 0.9759; 0.6703 0.9828 0.2458; 0.8564 0.2330 0.2208; 0.6670 0.1677 0.4715; 0.8339 0.4132 0.4778; 0.6589 0.0013 0.6960; 0.8278 0.2465 0.7177; 0.6741 0.1492 0.9613; 0.8221 0.4069 0.9647; 0.6621 0.4914 0.2160; 0.8466 0.7560 0.2495; 0.6714 0.6572 0.4723; 0.8442 0.9197 0.4730; 0.6587 0.4937 0.7211; 0.8334 0.7397 0.6931; 0.6834 0.6653 0.9612; 0.8251 0.9105 0.9752"}}, "run_times": ["one route's r²SCAN+rVV10 relaxations and elastic bands in our DFT code, with starts and steps from PET-MAD (96 atoms): 1,965 s on 8 vCPUs (AMD EPYC 9755).", "a search for paths with PET-MAD, and its r²SCAN+rVV10 saddles in our DFT code, 2 runs (96 atoms): 3,040 to 5,267 s each on 16 vCPUs (AMD EPYC 9755, Intel Xeon 6975P-C).", "r²SCAN+rVV10 single points in our DFT code, with a search for lower electronic states and Bader charges (96 atoms): 572 s on 8 vCPUs (AMD EPYC 9755).", "the phases, bands and saddle relaxed again in r²SCAN, in our DFT code, with steps from PET-MAD (96 atoms): 533 s on 8 vCPUs (AMD EPYC 9755).", "r²SCAN single points in our DFT code, with a search for lower electronic states (96 atoms): 90 s on 8 vCPUs (AMD EPYC 9755).", "the phases, bands and saddle relaxed again in PBEsol, in our DFT code, with steps from PET-MAD (96 atoms): 513 s on 8 vCPUs (AMD EPYC 9755).", "PBEsol single points in our DFT code, with a search for lower electronic states (96 atoms): 246 s on 8 vCPUs (AMD EPYC 9755).", "the phases, bands and saddle relaxed again in LDA, in our DFT code, with steps from PET-MAD (96 atoms): 452 s on 8 vCPUs (AMD EPYC 9755).", "LDA single points in our DFT code, with a search for lower electronic states (96 atoms): 223 s on 8 vCPUs (AMD EPYC 9755).", "HSE06 single points in our DFT code, with a search for lower electronic states (96 atoms): 57 s on one H100.", "r²SCAN+rVV10 single points in our DFT code, with a search for lower electronic states and Berry phases (96 atoms): 153 s on 8 vCPUs (AMD EPYC 9755).", "r²SCAN single points in our DFT code, with a search for lower electronic states and Berry phases (96 atoms): 206 s on 8 vCPUs (AMD EPYC 9755).", "PBEsol single points in our DFT code, with a search for lower electronic states and Berry phases (96 atoms): 97 s on 8 vCPUs (AMD EPYC 9755).", "LDA single points in our DFT code, with a search for lower electronic states and Berry phases (96 atoms): 104 s on 8 vCPUs (AMD EPYC 9755)."]}